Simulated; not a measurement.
{"formula": "ScMgCu2Ga2", "space_group": "P-3m1", "property": "relaxed structure and formation energy", "method": {"name": "r²SCAN", "program": "dft", "known_error": "On alloys and other crystals with few anions or none in our tests, it missed measured formation enthalpies by 0.05 eV per atom and volumes by 1.5% on average. Its competing phases and elements may have used any of our builds. Put on one zero, their energies agreed within 0.13 meV per atom in nine of ten, but about one magnetic run in fifty ended in another state."}, "notes": ["A learned potential took the relaxation's first steps, and DFT finished it. No distortion of lower symmetry was looked for, except any that an order of spins or orbitals brings, so the crystal may be unstable against one.", "The hull is built from a list of measured and predicted phases of these elements, in the same method. Most of those were relaxed by a learned potential and then loosely by DFT, which in a few left the potential's cell as it was.", "In our tests the cohesive energies of 22 transition metals missed by 0.4 eV per atom on average, and a compound carries its elements' errors in proportion.", "The states at the Fermi level are averaged over about 0.1 eV.", "The formation energy is relative to hcp Sc (ferromagnetic in r²SCAN, unlike the real metal; the moments lower that metal by about 40 meV per Sc atom), hcp Mg, fcc Cu and α-Ga.", "Our list of phases has no other structure of this formula, so none was compared."], "values": {"formation_energy_eV_per_atom": -0.383, "energy_above_hull_meV_per_atom": 51, "cohesive_energy_eV_per_atom": 3.58, "band_gap_eV": 0.0, "states_at_fermi_level_per_eV_per_atom": 0.41, "unenhanced_sommerfeld_coefficient_mJ_per_K2_per_mol_of_atoms": 0.96, "density_g_per_cm3": 5.81, "volume_Å3_per_atom": 15.99, "magnetic_order": "none", "dimensions_of_bonding": 3, "is_polar": false, "nearest_neighbours_Å": {"Cu–Ga": 2.45, "Sc–Ga": 2.86, "Mg–Cu": 2.92}, "neighbours": {"Sc": "6 Ga at 2.86 Å, 6 Cu at 2.87 Å and 2 Mg at 3.07 Å", "Mg": "6 Cu at 2.92 Å, 6 Ga at 2.93 Å and 2 Sc at 3.07 Å", "Cu": "5 Ga (3 at 2.45, 1 at 2.96 and 1 at 3.17 Å), 3 Sc at 2.87 Å and 3 Mg at 2.92 Å", "Ga": "5 Cu (3 at 2.45, 1 at 2.96 and 1 at 3.17 Å), 3 Sc at 2.86 Å and 3 Mg at 2.93 Å"}, "shortest_distances_of_other_pairs_Å": {"Ga–Ga": 3.83, "Cu–Cu": 3.86}, "lowest_mixture_of_other_formulas": [{"formula": "Mg2Cu3Ga", "space_group": "P6_3/mmc", "share_of_atoms": 0.5, "formation_energy_eV_per_atom": -0.238, "structure_is_from": "Alexandria"}, {"formula": "Sc2CuGa3", "space_group": "P3m1", "share_of_atoms": 0.5, "formation_energy_eV_per_atom": -0.629, "structure_is_by_analogy": true}], "energy_above_that_mixture_meV_per_atom": 51}, "structure": {"cell": {"a": 4.25, "c": 6.131}, "sites": [["Sc", "1a", 0, 0, 0], ["Mg", "1b", 0, 0, 0.5], ["Cu", "2d", "1/3", "2/3", 0.2427], ["Ga", "2d", "1/3", "2/3", 0.7598]], "relaxed_in": "r²SCAN", "before_relaxation": {"source": "a calculated one from the Alexandria database", "space_group": "P-3m1", "cell": {"a": 4.291, "c": 6.179}, "sites": [["Sc", "1a", 0, 0, 0], ["Mg", "1b", 0, 0, 0.5], ["Cu", "2d", "1/3", "2/3", 0.2443], ["Ga", "2d", "1/3", "2/3", 0.7612]]}}, "notes_on_the_results": {"notes": ["No lower state came from starting with parallel or opposed spins."]}, "run_times": {"relaxation_and_ground_state": ["The learned potential PET-MAD, first guess at the structure, which DFT may not use (6 atoms): 13 s on 4 vCPUs (Intel Xeon).", "r²SCAN single point, 8 runs: from 4 s (6 atoms, 384 k-points, light settings) to 16 s (6 atoms, 1,176 k-points) on 4 vCPUs (AMD EPYC), summing to 79 s.", "r²SCAN single point, 2 runs (12 atoms, spin-polarised, light settings): 10 s (192 k-points) and 14 s (256 k-points) on 16 vCPUs (AMD EPYC).", "r²SCAN relaxation (6 atoms, 450 k-points, 7 steps): 16 s on 4 vCPUs (AMD EPYC).", "r²SCAN relaxation (6 atoms, 1,176 k-points, 7 steps): 12 s on 16 vCPUs (AMD EPYC).", "r²SCAN single point with band energies (6 atoms, 486 k-points, bands at 284 k-points): 15 s on 4 vCPUs (AMD EPYC).", "Together these used 18 vCPU-minutes."]}}